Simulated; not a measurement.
{"formula": "MgHf2TiN4", "space_group": "Imma", "property": "plasma frequency and Fermi velocity", "method": {"name": "r²SCAN", "program": "The DFT code and BoltzTraP2 26.3.1", "known_error": "In our tests on 28 metals, its plasma frequencies missed the measured ones by 13% in the median and were mostly too high, most of all in the magnets Fe and FeSn, at 1.7 and 2.6 times the measured."}, "notes": ["BoltzTraP2 interpolated the bands from 10648 irreducible k-points. The sums over the Fermi surface are at 300 K, without spin–orbit coupling. The plasma frequency is Drude's, unscreened. All electrons are taken to have one mean free path λ, which isn't calculated. Correlations that make electrons heavier are left out."], "values": {"plasma_frequency_eV": 5.09, "rms_fermi_velocity_1e5_m_per_s": 6.3, "resistivity_times_mean_free_path_1e-16_ohm_m2": 12.6, "lowest_plasma_frequency_eV": 4.88, "highest_plasma_frequency_eV": 5.23, "resistivity_times_mean_free_path_along_best_axis_1e-16_ohm_m2": 12.0, "resistivity_times_mean_free_path_along_worst_axis_1e-16_ohm_m2": 13.7}, "structure": {"cell": {"a": 6.249, "b": 6.255, "c": 8.831}, "sites": [["Mg", "4a", 0, 0, 0], ["Hf", "4b", 0, 0, 0.5], ["Hf", "4c", 0.25, 0.25, 0.25], ["Ti", "4d", 0.25, 0.25, 0.75], ["N", "8h", 0, 0.0041, 0.751], ["N", "8i", 0.2479, 0.25, 0.5023]], "relaxed_in": "r²SCAN", "starting_structure": "a calculated one from the Alexandria database"}, "ground_state": {"method": "r²SCAN", "program": "dft", "energy_above_hull_meV_per_atom": 51, "magnetic_order": "none"}, "notes_on_the_results": {"notes": ["The plasma frequency is 5.23 eV along c, 5.17 along a and 4.88 along b, with a root mean square of 5.09. On their own k-mesh, these sums have 0.27 states per eV and atom at the Fermi level.", "The resistivity times λ is 12.0 × 10⁻¹⁶ Ω m² along c, 12.3 along a and 13.7 along b, with a harmonic mean of 12.6."]}, "run_times": {"this_property": ["r²SCAN single point with band energies, 19 runs (16 atoms, 300 k-points): from 9 s (bands at 77 k-points) to 1.8 min (bands at 1,521 k-points) on 16 vCPUs, summing to 13 min.", "BoltzTraP2, band interpolation and Boltzmann transport, 4 runs (16 atoms, 5 bands): from 7 s (77 irreducible k-points) to 15 s (1,331 irreducible k-points) on 4 vCPUs (Intel Xeon), summing to 38 s.", "BoltzTraP2, band interpolation and Boltzmann transport, 2 runs (16 atoms, 5 bands): 48 s (3,736 irreducible k-points) and 6.3 min (10,648 irreducible k-points) on 32 vCPUs.", "Together these used 7.2 vCPU-hours."]}}